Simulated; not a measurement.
{"formula": "Ag6ZnAl3", "space_group": "P2_1/m", "property": "plasma frequency and Fermi velocity", "method": {"name": "r²SCAN", "program": "The DFT code and BoltzTraP2 26.3.1", "known_error": "In our tests on 28 metals, its plasma frequencies missed the measured ones by 13% in the median and were mostly too high, most of all in the magnets Fe and FeSn, at 1.7 and 2.6 times the measured."}, "notes": ["BoltzTraP2 interpolated the bands from 10168 irreducible k-points. The sums over the Fermi surface are at 300 K, without spin–orbit coupling. The plasma frequency is Drude's, unscreened. All electrons are taken to have one mean free path λ, which isn't calculated. Correlations that make electrons heavier are left out."], "structure": {"cell": {"a": 7.561, "b": 4.597, "c": 9.9, "beta": 108.71}, "sites": [["Ag", "2e", 0.016, 0.25, 0.1714], ["Ag", "2e", 0.194, 0.25, 0.9627], ["Ag", "2e", 0.1936, 0.25, 0.4695], ["Ag", "2e", 0.5982, 0.25, 0.0681], ["Ag", "2e", 0.598, 0.25, 0.5819], ["Ag", "2e", 0.7898, 0.25, 0.3617], ["Zn", "2e", 0.997, 0.25, 0.6625], ["Al", "2e", 0.3929, 0.25, 0.7701], ["Al", "2e", 0.4017, 0.25, 0.2705], ["Al", "2e", 0.8013, 0.25, 0.8726]], "relaxed_in": "r²SCAN", "starting_structure": "a calculated one from the Alexandria database"}, "values": {"plasma_frequency_eV": 6.25, "rms_fermi_velocity_1e5_m_per_s": 9.51, "resistivity_times_mean_free_path_1e-16_ohm_m2": 12.7, "lowest_plasma_frequency_eV": 5.49, "highest_plasma_frequency_eV": 7.12, "resistivity_times_mean_free_path_along_best_axis_1e-16_ohm_m2": 9.79, "resistivity_times_mean_free_path_along_worst_axis_1e-16_ohm_m2": 16.5}, "ground_state": {"method": "r²SCAN", "program": "dft", "energy_above_hull_meV_per_atom": 19, "magnetic_order": "none"}, "notes_on_the_results": {"notes": ["The plasma frequency is 7.12 eV along b, 6.03 at 13° from [10−1] and 5.49 at 4° from [101], with a root mean square of 6.25. On their own k-mesh, these sums have 0.27 states per eV and atom at the Fermi level.", "The resistivity times λ is 9.79 × 10⁻¹⁶ Ω m² along b, 13.7 at 16° from [10−1] and 16.5 along [101], with a harmonic mean of 12.7."]}, "run_times": {"this_property": ["r²SCAN single point with band energies, 36 runs (20 atoms, 144 k-points): from 26 s to 1.7 min (both of those: bands at 565 k-points) on 16 vCPUs, summing to 30 min.", "BoltzTraP2, band interpolation and Boltzmann transport, 4 runs (20 atoms): from 10 s (8 bands, 74 irreducible k-points) to 24 s (9 bands, 1,298 irreducible k-points) on 4 vCPUs (AMD EPYC), summing to 62 s.", "BoltzTraP2, band interpolation and Boltzmann transport, 2 runs (20 atoms, 9 bands): 56 s (3,596 irreducible k-points) and 5.5 min (10,168 irreducible k-points) on 32 vCPUs.", "Together these used 11 vCPU-hours."]}}